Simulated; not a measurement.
{"material": "amorphous SiO₂/largely crystalline HfO₂ with an oxide layer of 75% Al and 25% Eu", "family": "dipole layers between amorphous silica and largely crystalline hafnia", "design": {"dopant": "Eu", "codopant": "Al", "share": 75}, "added_cations_1e14_per_cm2": {"Al": 5.44, "Eu": 1.81}, "method": "Learned potentials made this structure. NEP89 quenched the two films, and PET-MAD relaxed them, and then, with every mass set to 25 u, melted the middle of the stack at 5000 K, held it at 3200 K for 4.5 ps, cooled it to 1400 K in 9 ps and then to 100 K, and relaxed it. r²SCAN in VASP at 420 eV (PAW, Γ point, dipole correction) then relaxed it for up to 12 steps, towards 0.12 eV/Å. Atoms tagged 0 stayed where the potentials put them, and those tagged 2 moved as one body. A threshold shift is the vacuum step of a blank, which is the same stack with a layer of HfO₂, less this stack's. The learned potential is poor for open 4f shells, so it melted Y in place of Eu, and only the DFT relaxation tells the two apart. There Eu is trivalent, with its 4f electrons held in the core, so their levels are left out of the gap. Our DFT code has no PAW file of Eu, Gd or Yb with 4f in the core, so VASP calculated these cells. The undoped ones are our DFT code's.", "check_against_measurements": "This method missed its check: for six elements, differences between mean shifts were 0.32 V off, where 0.25 was allowed and predicting no change gives 0.44. That supports a large change's direction, and not its size. The other quantities are unchecked. Measured with Al alone, in other stacks: +40 mV for each 10¹⁴/cm² (Suarez-Segovia et al., IEEE Electron Device Letters), and +0.12 V for 0.56 nm of its oxide (Zheng et al., IEEE Transactions on Electron Devices, 2022). No measured shift was compared for Eu.", "limits": "There is no silicon channel, gate metal or fixed charge, and the layer was put at the interface by hand. The potentials have no explicit long-range electrostatics. PET-MAD's energies favour large dipoles more than r²SCAN's do, so it probably exaggerates differences between layers. The slab's free faces can set its gap. The melt's height is fixed by an assumed volume for each oxide, which the added thickness mostly repeats.", "note": "This is one small glass. Its step scatters from glass to glass by 0.6 to 1.2 V, depending on the layer, so only the mean of many is a prediction. A state's shares are of its weight inside VASP's PAW spheres, and another division would give other shares.", "zero_of_the_shifts": "The blank only adds HfO₂ to HfO₂, which should shift nothing, yet its vacuum step lies 0.26 ± 0.05 V from that of the stack with no layer, for an unknown cause. So the zero of these shifts is unsure by about that much, and those from the blank were mostly more negative than the measured ones.", "threshold_shift_of_all_cells_V": {"mean": 0.061, "standard_error": 0.088, "cells": 125, "mean_from_the_stack_with_no_layer": 0.329}, "r2SCAN": {"vacuum_step_hafnia_less_silica_eV": -1.364, "slab_gap_eV": 4.484, "highest_filled_state_shares": {"O": 0.95, "Si": 0.0, "Hf": 0.05, "Al": 0.0, "Eu": 0.0}, "lowest_empty_state_shares": {"O": 0.17, "Si": 0.0, "Hf": 0.69, "Al": 0.01, "Eu": 0.13}, "threshold_shift_V": -0.296, "largest_force_left_eV_per_angstrom": 0.111, "dopants": {"Al": {"effective_coordination_number": 3.93, "oxygen_bond_angstrom": 1.779, "share_of_its_oxygens_on_Si": 0.18, "share_of_its_oxygens_on_Hf": 0.59}, "Eu": {"effective_coordination_number": 5.57, "oxygen_bond_angstrom": 2.34, "share_of_its_oxygens_on_Si": 0.0, "share_of_its_oxygens_on_Hf": 0.75}}, "Si_O_Si_bridges": 46, "oxygens_on_one_Si": 4, "O_O_bonds": 0}, "structure_from_the_learned_potentials": {"cell_angstrom": [10.5, 10.5, 29.0], "elements": "O O O O O O Si O O O O Si O Si O O O O O O Si Si O O O Si O O Si Si O O Si O O O Si Si O O O Si O Si O Si O O O O O Si Si Si O O Si Si O Si O Si O Si O O O Si O O O Si O Hf Hf O O Hf O Hf Hf O O Hf O O Hf O O O O O Hf Hf Hf O O O O O O Hf O Hf O O O Hf O Hf O Hf Hf Hf O O Hf O O O O O O Hf O O O O O O O O Hf O O O Hf Hf O O Hf Hf O O Al Al O O Al O O O O Al O O O O O Al Al Eu Eu O", "tags": "01110010100100101010101110010100001011001011010001100111001001001101110112221122112222222111111122212222122211122111112121111222112112212122211111111111111111111111", "positions_angstrom": [[5.513, 0.102, 5.694], [9.7, 0.59, 9.98], [0.047, 6.45, 12.284], [6.24, 6.851, 10.324], [1.048, 9.253, 6.457], [4.401, 6.578, 8.582], [4.315, 3.397, 9.812], [0.268, 1.223, 5.653], [5.55, 0.235, 12.903], [9.171, 1.807, 7.639], [7.974, 6.078, 5.525], [4.527, 0.734, 14.049], [6.774, 4.021, 6.503], [9.333, 6.546, 8.266], [8.041, 0.228, 12.068], [2.059, 8.61, 8.771], [9.407, 8.726, 11.287], [5.366, 3.629, 8.585], [9.385, 6.559, 9.876], [2.837, 3.448, 9.144], [5.143, 7.658, 9.476], [8.251, 4.642, 6.303], [4.434, 4.571, 10.933], [8.022, 6.533, 12.182], [3.264, 1.236, 13.092], [6.03, 10.327, 8.708], [4.247, 4.987, 6.54], [6.261, 10.497, 10.288], [10.263, 1.562, 8.791], [2.579, 8.922, 10.264], [8.074, 7.434, 7.712], [4.642, 2.486, 6.286], [9.298, 1.867, 6.019], [9.106, 3.44, 5.581], [9.018, 1.361, 14.607], [2.879, 0.58, 6.193], [6.569, 10.115, 11.85], [1.514, 6.393, 11.588], [4.71, 0.629, 8.167], [7.489, 8.835, 5.598], [0.124, 0.336, 12.462], [4.408, 0.924, 6.577], [1.615, 7.921, 11.074], [3.014, 1.381, 11.479], [7.22, 0.104, 7.654], [4.075, 5.129, 12.415], [5.75, 8.758, 8.471], [9.016, 5.047, 7.692], [2.831, 7.26, 6.637], [1.831, 2.505, 11.336], [2.571, 10.458, 10.788], [1.318, 0.357, 6.573], [1.547, 7.996, 7.364], [1.535, 3.553, 10.114], [2.864, 6.232, 12.458], [1.425, 5.106, 10.582], [7.268, 7.373, 6.278], [4.265, 6.544, 6.96], [6.442, 8.546, 12.229], [5.257, 3.793, 6.972], [1.049, 0.831, 8.11], [6.487, 6.97, 11.916], [5.643, 7.14, 6.318], [7.098, 10.354, 6.042], [4.317, 2.003, 10.685], [4.103, 8.399, 10.467], [0.276, 7.023, 7.646], [9.499, 10.359, 11.437], [5.437, 6.037, 12.756], [0.205, 3.019, 9.378], [8.124, 0.929, 5.381], [9.337, 7.114, 11.406], [8.594, 2.786, 16.612], [0.481, 1.899, 23.189], [0.481, 7.154, 23.187], [5.734, 3.052, 23.61], [9.523, 7.237, 19.139], [7.547, 6.506, 19.519], [9.235, 8.304, 23.611], [9.232, 9.739, 22.083], [0.56, 0.336, 19.219], [6.302, 0.388, 17.609], [2.226, 8.302, 23.613], [7.481, 7.156, 23.192], [7.48, 0.65, 21.602], [3.98, 0.65, 21.6], [2.231, 4.488, 22.09], [5.732, 8.303, 23.619], [9.232, 5.862, 23.56], [5.678, 4.667, 19.896], [3.559, 5.256, 17.694], [5.564, 7.183, 19.064], [3.636, 6.174, 15.963], [2.382, 9.764, 16.437], [7.515, 0.358, 19.377], [9.289, 10.06, 19.994], [7.484, 3.376, 21.795], [3.981, 5.901, 21.605], [0.484, 5.893, 21.607], [2.645, 7.824, 16.073], [0.483, 3.367, 21.798], [3.98, 7.152, 23.191], [5.728, 0.612, 23.557], [2.23, 9.737, 22.082], [1.717, 5.24, 15.295], [0.481, 8.617, 21.789], [2.234, 5.86, 23.561], [5.733, 4.492, 22.086], [5.044, 4.853, 15.137], [3.925, 0.369, 19.315], [2.214, 7.14, 19.417], [5.731, 9.74, 22.088], [9.235, 4.49, 22.089], [9.329, 8.603, 17.493], [5.948, 3.533, 17.066], [9.261, 4.781, 20.017], [3.892, 6.096, 19.511], [4.326, 2.328, 18.981], [2.229, 3.049, 23.618], [1.016, 10.428, 15.228], [3.982, 3.375, 21.801], [7.544, 8.513, 18.631], [2.223, 4.576, 19.926], [5.861, 8.71, 17.485], [7.784, 5.301, 17.986], [9.23, 0.609, 23.555], [3.982, 8.624, 21.802], [0.48, 0.643, 21.604], [9.273, 4.759, 15.128], [7.445, 2.418, 19.167], [7.48, 5.902, 21.607], [0.185, 2.324, 18.877], [7.722, 0.712, 16.177], [9.232, 3.051, 23.615], [5.729, 5.861, 23.56], [5.731, 10.07, 19.978], [7.482, 1.906, 23.185], [0.606, 6.016, 19.503], [7.48, 8.624, 21.801], [2.23, 0.607, 23.554], [3.98, 1.902, 23.186], [9.114, 3.5, 18.439], [2.228, 10.073, 20.053], [3.435, 3.968, 13.343], [0.088, 5.636, 15.999], [0.21, 0.9, 14.083], [0.661, 9.357, 17.831], [7.651, 9.218, 16.106], [9.508, 3.022, 15.106], [9.83, 7.166, 16.291], [0.666, 2.694, 14.447], [3.095, 3.002, 15.96], [8.942, 0.334, 17.691], [4.836, 3.196, 15.749], [0.292, 4.833, 17.699], [5.539, 7.112, 16.297], [2.288, 0.94, 17.951], [4.035, 9.424, 17.893], [3.939, 10.245, 15.164], [5.838, 3.262, 18.798], [2.186, 3.645, 14.568], [7.009, 5.333, 15.985], [2.31, 3.191, 18.09], [5.478, 1.819, 14.869]]}, "structure_after_r2SCAN": {"cell_angstrom": [10.5, 10.5, 29.0], "elements": "O O O O O O Si O O O O Si O Si O O O O O O Si Si O O O Si O O Si Si O O Si O O O Si Si O O O Si O Si O Si O O O O O Si Si Si O O Si Si O Si O Si O Si O O O Si O O O Si O Hf Hf O O Hf O Hf Hf O O Hf O O Hf O O O O O Hf Hf Hf O O O O O O Hf O Hf O O O Hf O Hf O Hf Hf Hf O O Hf O O O O O O Hf O O O O O O O O Hf O O O Hf Hf O O Hf Hf O O Al Al O O Al O O O O Al O O O O O Al Al Eu Eu O", "tags": "01110010100100101010101110010100001011001011010001100111001001001101110112221122112222222111111122212222122211122111112121111222112112212122211111111111111111111111", "positions_angstrom": [[5.513, 0.102, 5.694], [9.736, 0.592, 9.988], [0.088, 6.458, 12.288], [6.31, 6.889, 10.284], [1.048, 9.253, 6.457], [4.401, 6.578, 8.582], [4.322, 3.418, 9.803], [0.268, 1.223, 5.653], [5.637, 0.344, 12.84], [9.171, 1.807, 7.639], [7.974, 6.078, 5.525], [4.666, 0.901, 13.994], [6.774, 4.021, 6.503], [9.333, 6.546, 8.266], [8.129, 0.26, 12.081], [2.059, 8.61, 8.771], [9.49, 8.753, 11.307], [5.366, 3.629, 8.585], [9.404, 6.587, 9.877], [2.837, 3.448, 9.144], [5.16, 7.653, 9.469], [8.251, 4.642, 6.303], [4.477, 4.625, 10.876], [8.068, 6.599, 12.191], [3.333, 1.28, 13.071], [6.03, 10.327, 8.708], [4.247, 4.987, 6.54], [6.337, 10.534, 10.264], [10.263, 1.562, 8.791], [2.604, 8.926, 10.26], [8.074, 7.434, 7.712], [4.642, 2.486, 6.286], [9.298, 1.867, 6.019], [9.106, 3.44, 5.581], [9.246, 1.56, 14.524], [2.879, 0.58, 6.193], [6.652, 10.183, 11.824], [1.55, 6.397, 11.584], [4.71, 0.629, 8.167], [7.489, 8.835, 5.598], [0.23, 0.366, 12.46], [4.408, 0.924, 6.577], [1.646, 7.926, 11.076], [3.053, 1.395, 11.464], [7.22, 0.104, 7.654], [4.162, 5.185, 12.361], [5.75, 8.758, 8.471], [9.016, 5.047, 7.692], [2.831, 7.26, 6.637], [1.857, 2.51, 11.333], [2.622, 10.465, 10.778], [1.318, 0.357, 6.573], [1.547, 7.996, 7.364], [1.537, 3.555, 10.113], [2.905, 6.23, 12.436], [1.435, 5.105, 10.587], [7.268, 7.373, 6.278], [4.265, 6.544, 6.96], [6.486, 8.615, 12.192], [5.257, 3.793, 6.972], [1.049, 0.831, 8.11], [6.548, 7.045, 11.872], [5.643, 7.14, 6.318], [7.098, 10.354, 6.042], [4.349, 2.028, 10.672], [4.124, 8.388, 10.466], [0.276, 7.023, 7.646], [9.587, 10.383, 11.458], [5.483, 6.13, 12.686], [0.206, 3.02, 9.381], [8.124, 0.929, 5.381], [9.396, 7.145, 11.408], [8.897, 2.963, 16.553], [0.797, 2.155, 23.074], [0.798, 7.41, 23.072], [6.05, 3.308, 23.496], [9.812, 7.448, 19.041], [7.841, 6.727, 19.411], [9.551, 8.559, 23.497], [9.548, 9.995, 21.968], [0.863, 0.56, 19.148], [6.598, 0.604, 17.52], [2.542, 8.557, 23.498], [7.797, 7.411, 23.077], [7.797, 0.905, 21.488], [4.296, 0.905, 21.486], [2.547, 4.744, 21.976], [6.048, 8.559, 23.505], [9.548, 6.117, 23.446], [5.989, 4.892, 19.787], [3.864, 5.506, 17.606], [5.858, 7.405, 18.963], [3.891, 6.405, 15.875], [2.619, 9.945, 16.409], [7.819, 0.584, 19.278], [9.592, 10.295, 19.904], [7.801, 3.632, 21.681], [4.297, 6.157, 21.49], [0.8, 6.148, 21.493], [2.855, 8.019, 16.034], [0.799, 3.622, 21.683], [4.297, 7.408, 23.077], [6.044, 0.867, 23.442], [2.546, 9.992, 21.967], [1.975, 5.418, 15.241], [0.797, 8.872, 21.674], [2.55, 6.115, 23.447], [6.049, 4.748, 21.971], [5.245, 5.071, 15.054], [4.227, 0.598, 19.216], [2.51, 7.371, 19.312], [6.047, 9.996, 21.973], [9.551, 4.746, 21.974], [9.615, 8.814, 17.416], [6.226, 3.724, 16.933], [9.568, 5.013, 19.919], [4.184, 6.342, 19.41], [4.642, 2.546, 18.885], [2.545, 3.304, 23.504], [1.236, 10.607, 15.211], [4.298, 3.63, 21.686], [7.837, 8.722, 18.541], [2.528, 4.85, 19.85], [6.146, 8.935, 17.41], [8.06, 5.507, 17.896], [9.546, 0.865, 23.441], [4.298, 8.879, 21.688], [0.797, 0.898, 21.489], [9.556, 4.949, 15.058], [7.738, 2.64, 19.059], [7.796, 6.158, 21.493], [0.429, 2.535, 18.805], [8.021, 0.905, 16.113], [9.548, 3.307, 23.501], [6.046, 6.117, 23.445], [6.038, 10.31, 19.875], [7.798, 2.161, 23.07], [0.902, 6.263, 19.408], [7.796, 8.879, 21.686], [2.546, 0.862, 23.439], [4.296, 2.157, 23.072], [9.398, 3.739, 18.35], [2.541, 10.308, 19.963], [3.632, 4.004, 13.308], [0.355, 5.846, 15.923], [0.434, 1.047, 14.032], [0.938, 9.552, 17.798], [7.934, 9.423, 16.035], [9.758, 3.211, 15.028], [10.107, 7.379, 16.213], [0.904, 2.844, 14.395], [3.35, 3.185, 15.904], [9.235, 0.514, 17.604], [5.076, 3.405, 15.635], [0.558, 5.065, 17.626], [5.764, 7.363, 16.208], [2.562, 1.14, 17.895], [4.326, 9.64, 17.822], [4.161, 10.428, 15.159], [6.142, 3.488, 18.676], [2.401, 3.804, 14.543], [7.283, 5.588, 15.846], [2.566, 3.423, 18.018], [5.627, 2.033, 14.711]]}, "run_times": ["melt and quench of 2 cells with the learned potential PET-MAD, 64 runs (164 atoms): 3,118 to 6,490 s each on 4 vCPUs (AMD EPYC).", "r²SCAN relaxation in VASP, 128 runs (164 atoms): 824 to 10,440 s each on 16 vCPUs (AMD EPYC, Intel Xeon).", "HSE06 single point in VASP, 4 runs (164 atoms): 1,146 to 2,116 s each on 16 vCPUs (AMD EPYC)."]}